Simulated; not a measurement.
{"formula": "SrLa2GeN4", "space_group": "Cmcm", "property": "relaxed structure and formation energy", "method": {"name": "r²SCAN", "program": "dft", "known_error": "On compounds other than oxides and halides in our tests, it missed measured formation enthalpies by 0.06 eV per atom and volumes by 1.6% on average. Its competing phases and elements may have used any of our builds. Put on one zero, their energies agreed within 0.13 meV per atom in nine of ten, but about one magnetic run in fifty ended in another state."}, "notes": ["A learned potential took the relaxation's first steps, and DFT finished it. No distortion of lower symmetry was looked for, except any that an order of spins or orbitals brings, so the crystal may be unstable against one.", "The hull is built from a list of measured and predicted phases of these elements, in the same method. Most of those were relaxed by a learned potential and then loosely by DFT, which in a few left the potential's cell as it was.", "A label such as N1 counts that element's sites, in the structure's order.", "Our list of phases has no other structure of this formula, so none was compared."], "structure": {"cell": {"a": 3.573, "b": 12.433, "c": 12.392}, "sites": [["Sr", "4c", 0, 0.0954, 0.25], ["La", "8f", 0, 0.3698, 0.041], ["Ge", "4c", 0, 0.8173, 0.25], ["N", "4a", 0, 0, 0], ["N", "4c", 0, 0.4093, 0.25], ["N", "8f", 0, 0.266, 0.6287]], "relaxed_in": "r²SCAN", "before_relaxation": {"source": "a calculated one from the Alexandria database", "space_group": "Cmcm", "cell": {"a": 3.6, "b": 12.486, "c": 12.395}, "sites": [["Sr", "4c", 0, 0.0947, 0.25], ["La", "8f", 0, 0.37, 0.0411], ["Ge", "4c", 0, 0.8177, 0.25], ["N", "4a", 0, 0, 0], ["N", "4c", 0, 0.411, 0.25], ["N", "8f", 0, 0.2656, 0.6273]]}}, "values": {"formation_energy_eV_per_atom": -1.038, "energy_above_hull_meV_per_atom": 95, "cohesive_energy_eV_per_atom": 5.12, "band_gap_eV": 0.82, "gap_is_direct": false, "least_direct_gap_eV": 1.15, "density_g_per_cm3": 5.96, "volume_Å3_per_atom": 17.2, "magnetic_order": "none", "dimensions_of_bonding": 3, "is_polar": false, "nearest_neighbours_Å": {"Ge–N": 1.83, "La–N": 2.46, "Sr–N": 2.9}, "neighbours": {"Sr": "8 N (4 at 2.90, 2 at 2.92 and 2 at 3.32 Å) and 2 Ge at 3.29 Å [1 more N at 3.90 Å]", "La": "6 N at 2.46 to 2.69 Å, 2 Ge at 3.21 Å and 5 La (1 at 3.39, 2 at 3.57 and 2 at 3.62 Å) [LaN₆ octahedron, angles 74 to 100°]", "Ge": "4 N (2 at 1.83 and 2 at 2.12 Å, the nearest two 111° apart) and 4 La at 3.21 Å", "N1": "4 La at 2.46 Å and 2 Sr at 3.32 Å", "N2": "2 Ge at 2.12 Å (115° apart), 2 La at 2.64 Å and 2 Sr at 2.92 Å", "N3": "1 Ge at 1.83 Å, 3 La (1 at 2.47 and 2 at 2.69 Å) and 2 Sr at 2.90 Å"}, "shortest_distances_of_other_pairs_Å": {"Sr–Sr": 3.57, "Ge–Ge": 3.57}, "lowest_mixture_of_other_formulas": [{"formula": "LaN", "space_group": "I4mm", "share_of_atoms": 0.5, "formation_energy_eV_per_atom": -1.531, "structure_is_from": "our own calculations"}, {"formula": "SrGeN2", "space_group": "C2/c", "share_of_atoms": 0.5, "formation_energy_eV_per_atom": -0.735, "structure_is_from": "Alexandria"}], "energy_above_that_mixture_meV_per_atom": 95}, "notes_on_the_results": {"notes": ["Through its 8 N, Sr shares faces with 2 Sr, edges with 10 La and 3 Ge, and corners with 2 Sr, 4 La and 2 Ge. Through its 6 N, La shares edges with 5 Sr, 5 La and 2 Ge, and corners with 2 Sr, 3 La (La–N–La 159 to 180°) and 1 Ge. Through its 4 N, Ge shares edges with 3 Sr and 4 La, and corners with 2 Sr, 2 La and 2 Ge (Ge–N–Ge 115°).", "The formation energy is relative to fcc Sr (ferromagnetic in r²SCAN, unlike the real metal; the moments lower that metal by about 8 meV per Sr atom), double hcp La, diamond Ge and N₂ molecules.", "The LaN in the mixture lies 12 meV per atom below a measured form, which is in space group Fm-3m (COD 1537959).", "No moments survive from a start with parallel spins.", "The band gap is indirect, from the zone-boundary point k = (0.5, 0.5, 0) to Γ. The least direct gap lies at the zone-boundary point k = (0, 1, 0). Here k is in the reciprocal axes of the conventional cell.", "At its size, the gap in r²SCAN is typically 20 to 40% too narrow, by our tests, and can be under half the real one."]}, "run_times": {"relaxation_and_ground_state": ["The learned potential PET-MAD, first guess at the structure, which DFT may not use (16 atoms): 12 s on 4 vCPUs (AMD EPYC).", "r²SCAN single point, 3 runs (16 atoms): from 20 s (48 k-points, spin-polarised) to 29 s (192 k-points) on 4 vCPUs (AMD EPYC), summing to 76 s.", "r²SCAN relaxation (16 atoms, 80 k-points, 6 steps): 14 s on 16 vCPUs (AMD EPYC).", "r²SCAN single point with band energies (16 atoms, 80 k-points, bands at 119 k-points): 19 s on 16 vCPUs (AMD EPYC).", "r²SCAN single point with band energies, 2 runs (16 atoms, 80 k-points): 19 s (bands at 10 k-points) and 31 s (bands at 32 k-points) on 4 vCPUs (AMD EPYC).", "Together these used 18 vCPU-minutes."]}}